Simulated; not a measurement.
{"formula": "ScAg2", "space_group": "I4/mmm", "property": "relaxed structure and ground state", "method": {"name": "SCAN", "program": "VASP 6.6.1", "in_general": "The crystal is relaxed with density functional theory in VASP, a plane-wave PAW code, using SCAN, a meta-GGA functional, with spin. DFT starts from a learned potential's guess (PET-MAD or PET-OMat) where that lies near the starting structure, and from the starting structure too where the guess goes far. A few collinear magnetic orders are tried wherever a moment survives, and the relaxation keeps the starting symmetry unless such an order lowers it. All this is at 0 K, for perfectly ordered crystals, without zero-point energy, spin–orbit coupling, a Hubbard U or long-range dispersion forces. VASP gives the energies, forces and stresses, and our own optimiser moves the atoms and the cell, with the stress corrected for the finite cutoff."}, "structure": {"cell": {"a": 3.513, "c": 8.868}, "sites": [["Sc", "2a", 0, 0, 0], ["Ag", "4e", 0, 0, 0.3336]], "relaxed_in": "SCAN", "starting_structure": "a calculated one from the Materials Project", "before_relaxation": {"space_group": "I4/mmm", "cell": {"a": 3.538, "c": 8.926}, "sites": [["Sc", "2a", 0, 0, 0], ["Ag", "4e", 0, 0, 0.3334]]}}, "values": {"volume_Å3_per_atom": 18.24, "density_g_per_cm3": 7.91, "formation_energy_eV_per_atom": -0.359, "band_gap_eV": 0.0, "magnetic_order": "none"}, "notes_on_the_results": {"notes": ["Relaxed ScAg₂: space group I4/mmm, 3 atoms in the primitive cell, 18.24 Å³ per atom, 7.91 g/cm³", "Neighbours: Sc has 10 Ag (8 at 2.89 and 2 at 2.96 Å) and 4 Sc at 3.51 Å. Ag has 5 Sc (4 at 2.89 and 1 at 2.96 Å) and 5 Ag (4 at 2.89 and 1 at 2.95 Å).", "Formation energy: −0.359 eV per atom, from hcp Sc (space group P6_3/mmc, ferromagnetic in SCAN, unlike the real metal) and fcc Ag (space group Fm-3m).", "Magnetism: no moments. No lower state came from starting with parallel spins.", "Band gap (SCAN): none, so it is a metal. The density of states at the Fermi level, averaged over about 0.1 eV, is 0.35 per eV per atom."]}, "run_times": {"this_calculation": ["VASP, SCAN single point, 3 runs (3 atoms, light settings): from 28 s (75 k-points, spin-polarised) to 77 s (512 k-points, spin-polarised) on 4 vCPUs (AMD EPYC), summing to 2.3 min.", "The learned potential PET-OMat, finite-difference Hessian to precondition DFT's relaxation, 2 runs (3 atoms): 7 to 8 s each on 4 vCPUs (AMD EPYC).", "VASP, SCAN relaxation (3 atoms, 400 k-points, 3 steps): 1.9 min on 4 vCPUs (AMD EPYC).", "VASP, SCAN relaxation (3 atoms, 1,944 k-points, 3 steps): 3.2 min on 16 vCPUs (AMD EPYC).", "VASP, SCAN single point with band energies (3 atoms, 864 k-points, bands at 184 k-points): 3.1 min on 4 vCPUs (AMD EPYC).", "Together these used 81 vCPU-minutes."]}}